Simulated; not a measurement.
{"formula": "BaCuMg2Se4", "space_group": "Cmcm", "property": "plasma frequency and Fermi velocity", "method": {"name": "r²SCAN", "program": "The DFT code and BoltzTraP2 26.3.1", "known_error": "In our tests on 28 metals, its plasma frequencies missed the measured ones by 13% in the median and were mostly too high, most of all in the magnets Fe and FeSn, at 1.7 and 2.6 times the measured."}, "notes": ["BoltzTraP2 interpolated the bands from 1776 irreducible k-points. The sums over the Fermi surface are at 300 K, without spin–orbit coupling. The plasma frequency is Drude's, unscreened. All electrons are taken to have one mean free path λ, which isn't calculated. Correlations that make electrons heavier are left out."], "values": {"plasma_frequency_eV": 1.72, "rms_fermi_velocity_1e5_m_per_s": 2.26, "resistivity_times_mean_free_path_1e-16_ohm_m2": 39.9, "lowest_plasma_frequency_eV": 0.91, "highest_plasma_frequency_eV": 2.33, "resistivity_times_mean_free_path_along_best_axis_1e-16_ohm_m2": 22.2, "resistivity_times_mean_free_path_along_worst_axis_1e-16_ohm_m2": 118}, "structure": {"cell": {"a": 4.005, "b": 13.734, "c": 13.76}, "sites": [["Ba", "4c", 0, 0.1187, 0.25], ["Cu", "4c", 0, 0.8415, 0.25], ["Mg", "8f", 0, 0.3755, 0.0544], ["Se", "4a", 0, 0, 0], ["Se", "4c", 0, 0.4351, 0.25], ["Se", "8f", 0, 0.2576, 0.6073]], "relaxed_in": "r²SCAN", "starting_structure": "a calculated one from the Alexandria database"}, "ground_state": {"method": "r²SCAN", "program": "dft", "energy_above_hull_meV_per_atom": 100, "magnetic_order": "none"}, "notes_on_the_results": {"notes": ["The plasma frequency is 2.33 eV along a, 1.60 along c and 0.91 along b, with a root mean square of 1.72. On their own k-mesh, these sums have 0.52 states per eV and atom at the Fermi level.", "The resistivity times λ is 22.2 × 10⁻¹⁶ Ω m² along a, 46.1 along c and 118 along b, with a harmonic mean of 39.9."]}, "run_times": {"this_property": ["r²SCAN single point with band energies, 10 runs (16 atoms, 180 k-points): from 24 s (bands at 124 k-points) to 93 s (bands at 888 k-points) on 16 vCPUs, summing to 7.3 min.", "BoltzTraP2, band interpolation and Boltzmann transport, 5 runs (16 atoms, 7 bands): from 2 s (50 irreducible k-points) to 16 s (1,776 irreducible k-points) on 4 vCPUs (AMD EPYC), summing to 26 s.", "Together these used 2.0 vCPU-hours."]}}